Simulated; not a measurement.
{"material": "amorphous SiO₂/largely crystalline HfO₂ with an oxide layer of Ga, at 3.6×10¹⁴ cations/cm²", "family": "thinner and thicker dipole layers between amorphous silica and largely crystalline hafnia", "design": {"dopant": "Ga", "codopant": null, "share": 50, "cations": 4}, "added_cations_1e14_per_cm2": {"Ga": 3.63}, "method": "Learned potentials made this structure. NEP89 quenched the two films, and PET-MAD relaxed them, and then, with every mass set to 25 u, melted the middle of the stack at 5000 K, held it at 3200 K for 4.5 ps, cooled it to 1400 K in 9 ps and then to 100 K, and relaxed it. r²SCAN at 500 eV (PAW, Γ point, dipole correction) then relaxed it for up to 12 steps, towards 0.12 eV/Å. Atoms tagged 0 stayed where the potentials put them, and those tagged 2 moved as one body. The undoped stacks' and crystalline oxides' values were calculated beforehand in the DFT code, with the same PAW files. A threshold shift is the vacuum step of a blank, which is the same stack with a layer of HfO₂, less this stack's. The blank's layer has as many cations as this one. What HSE06 adds to the blank is taken from a blank with eight. No cell was tested for whether bonds still join the silica to the hafnia.", "check_against_measurements": "At this dose the method failed its check. With La, Al and Y, mean shifts from the blank were 0.165 V off, where predicting no shift gives 0.166, though the three came out in the measured order. From the stack with no layer, which wasn't the check's zero, they were 0.05 V off. The measured values were interpolated or scaled from other doses, and the other elements and quantities are unchecked at this one. No measured shift was compared for Ga.", "limits": "There is no silicon channel, gate metal or fixed charge, and the layer was put at the interface by hand. The potentials have no explicit long-range electrostatics. PET-MAD's energies favour large dipoles more than r²SCAN's do, so it probably exaggerates differences between layers. The slab's free faces can set its gap. The melt's height is fixed by an assumed volume for each oxide, which the added thickness mostly repeats.", "note": "This is one small glass. Its step scatters from glass to glass by 0.6 to 1.2 V, depending on the layer, so only the mean of many is a prediction. A state's shares are as the DFT code divides it among the atoms, and another division would give other shares.", "zero_of_the_shifts": "The blank only adds HfO₂ to HfO₂, which should shift nothing, yet its vacuum step lies 0.21 ± 0.05 V from that of the stack with no layer, for an unknown cause. So the zero of these shifts is unsure by about that much, and those from the blank were mostly more negative than the measured ones.", "threshold_shift_of_all_cells_V": {"mean": 0.1, "standard_error": 0.074, "cells": 126, "mean_from_the_stack_with_no_layer": 0.311}, "r2SCAN": {"vacuum_step_hafnia_less_silica_eV": -1.61, "slab_gap_eV": 4.058, "highest_filled_state_shares": {"O": 0.95, "Si": 0.01, "Hf": 0.03, "Ga": 0.0}, "lowest_empty_state_shares": {"O": 0.46, "Si": 0.01, "Hf": 0.45, "Ga": 0.09}, "threshold_shift_V": -0.005, "largest_force_left_eV_per_angstrom": 0.119, "dopants": {"Ga": {"effective_coordination_number": 4.33, "oxygen_bond_angstrom": 1.89, "share_of_its_oxygens_on_Si": 0.27, "share_of_its_oxygens_on_Hf": 0.73}}, "Si_O_Si_bridges": 42, "oxygens_on_one_Si": 12, "O_O_bonds": 0}, "structure_from_the_learned_potentials": {"cell_angstrom": [10.5, 10.5, 27.0], "elements": "O O Si O O O O Si O O O Si O O O Si O Si Si O O O O O O O Si O Si Si O O O Si O O Si O Si O Si O O O O Si O O Si O Si O O O O Si O O Si O O Si Si O O Si Si O Si Si O O O O Hf O O O O O O O O O Hf Hf O Hf Hf O O Hf O Hf O O O Hf O Hf Hf O O O O O O Hf Hf O O O Hf Hf O O Hf O Hf O O Hf O O O Hf O O O O Hf Hf O Hf O O O Hf O O O O Hf Hf Ga O O O Ga O Ga O Ga O", "tags": "1000100110000110010010110010011010101111100110011111001110000100111100112212111222122212111221121121212122212211121212112222122111122211211121211111111111", "positions_angstrom": [[6.363, 9.095, 9.745], [10.329, 9.98, 5.294], [3.38, 1.358, 5.997], [6.757, 5.049, 8.191], [0.786, 9.303, 9.723], [6.169, 8.656, 5.494], [4.841, 9.188, 7.676], [3.325, 9.204, 11.592], [3.21, 7.545, 11.452], [3.032, 5.545, 5.069], [8.821, 7.913, 5.37], [7.364, 7.682, 6.037], [7.902, 3.769, 6.222], [7.876, 7.045, 10.131], [3.046, 2.276, 10.143], [0.332, 0.782, 6.113], [10.494, 8.426, 7.402], [4.161, 2.091, 8.984], [10.331, 9.633, 8.492], [9.469, 2.91, 8.218], [9.168, 4.786, 10.198], [4.723, 3.605, 8.818], [4.855, 6.175, 9.737], [5.314, 0.968, 9.26], [10.488, 4.592, 6.514], [1.016, 7.548, 5.103], [10.105, 3.633, 9.563], [3.54, 8.05, 5.732], [9.413, 3.357, 6.658], [4.149, 6.25, 11.223], [10.311, 1.642, 13.468], [0.295, 0.471, 7.716], [10.376, 2.556, 10.747], [10.304, 8.426, 5.772], [5.246, 6.481, 12.421], [1.853, 0.997, 5.677], [0.402, 9.369, 11.299], [9.862, 0.092, 11.49], [3.276, 3.147, 11.504], [1.12, 2.673, 15.416], [9.717, 1.626, 11.952], [9.912, 2.078, 5.79], [6.963, 6.157, 5.734], [6.638, 4.61, 10.718], [0.895, 4.479, 8.989], [3.625, 4.202, 5.835], [1.872, 6.428, 7.235], [1.828, 9.674, 11.975], [7.658, 8.337, 9.156], [3.77, 9.585, 10.073], [5.674, 4.815, 9.357], [10.228, 8.034, 11.853], [3.558, 1.579, 7.604], [3.666, 2.724, 5.146], [4.643, 2.471, 12.14], [5.06, 9.841, 9.158], [4.252, 10.014, 12.651], [4.324, 0.111, 5.53], [2.386, 6.914, 5.751], [5.187, 4.408, 6.203], [7.48, 7.823, 7.637], [7.982, 5.613, 10.88], [4.714, 9.126, 6.075], [2.556, 3.998, 7.059], [6.571, 4.229, 14.025], [0.705, 1.228, 14.783], [4.656, 6.602, 13.957], [8.162, 2.078, 12.062], [6.7, 4.818, 6.58], [1.29, 4.928, 7.47], [2.104, 2.968, 12.551], [8.814, 9.481, 9.075], [6.436, 5.65, 21.866], [1.186, 8.404, 20.106], [6.479, 2.706, 12.836], [1.178, 5.676, 19.915], [0.576, 5.418, 13.376], [2.785, 9.652, 18.134], [10.006, 9.874, 18.182], [4.69, 8.405, 20.094], [4.689, 0.43, 19.909], [6.437, 0.399, 21.862], [9.89, 6.928, 17.375], [2.934, 5.651, 21.86], [9.939, 9.523, 20.404], [8.185, 1.686, 21.499], [2.92, 4.484, 18.344], [8.185, 6.935, 21.496], [3.103, 8.506, 16.192], [7.67, 2.0, 16.895], [6.047, 1.718, 14.473], [4.686, 1.688, 21.493], [4.685, 3.154, 20.104], [2.976, 3.232, 16.68], [4.267, 10.31, 15.878], [9.936, 8.088, 21.931], [4.769, 4.721, 16.378], [8.113, 0.316, 17.659], [6.434, 8.091, 21.918], [4.8, 6.028, 17.827], [4.686, 6.94, 21.488], [10.414, 0.248, 15.883], [6.434, 2.84, 21.928], [6.327, 10.142, 18.227], [1.182, 3.151, 20.103], [9.933, 5.646, 21.866], [8.192, 8.4, 20.106], [9.848, 8.441, 16.062], [9.932, 4.27, 20.396], [9.933, 2.838, 21.924], [6.532, 4.403, 18.257], [2.08, 0.432, 14.431], [8.296, 5.424, 17.791], [2.933, 4.272, 20.396], [4.882, 2.286, 17.193], [2.94, 8.09, 21.917], [1.939, 4.274, 14.085], [9.94, 0.398, 21.875], [3.992, 0.882, 14.137], [7.949, 4.772, 15.934], [2.934, 2.84, 21.923], [2.939, 9.523, 20.392], [8.192, 0.424, 19.918], [4.687, 5.675, 19.911], [9.04, 7.218, 14.615], [1.184, 1.687, 21.495], [2.941, 0.399, 21.86], [3.609, 2.769, 14.839], [7.894, 9.3, 16.244], [6.895, 6.867, 17.646], [6.323, 3.321, 16.059], [6.436, 4.272, 20.398], [8.183, 3.147, 20.104], [1.183, 6.937, 21.495], [10.051, 4.495, 18.299], [1.761, 4.88, 16.108], [8.184, 5.675, 19.914], [1.184, 5.776, 17.749], [3.609, 5.379, 14.017], [2.444, 1.554, 17.648], [1.182, 0.428, 19.914], [1.211, 8.202, 15.716], [6.443, 9.523, 20.393], [4.454, 0.49, 17.78], [1.179, 0.25, 17.952], [6.159, 6.871, 14.767], [2.848, 6.945, 17.609], [3.833, 7.879, 14.475], [6.537, 8.055, 16.287], [8.309, 5.844, 12.482], [7.641, 5.774, 14.339], [3.475, 4.76, 11.261], [9.976, 6.743, 13.022], [4.888, 7.974, 17.017]]}, "structure_after_r2SCAN": {"cell_angstrom": [10.5, 10.5, 27.0], "elements": "O O Si O O O O Si O O O Si O O O Si O Si Si O O O O O O O Si O Si Si O O O Si O O Si O Si O Si O O O O Si O O Si O Si O O O O Si O O Si O O Si Si O O Si Si O Si Si O O O O Hf O O O O O O O O O Hf Hf O Hf Hf O O Hf O Hf O O O Hf O Hf Hf O O O O O O Hf Hf O O O Hf Hf O O Hf O Hf O O Hf O O O Hf O O O O Hf Hf O Hf O O O Hf O O O O Hf Hf Ga O O O Ga O Ga O Ga O", "tags": "1000100110000110010010110010011010101111100110011111001110000100111100112212111222122212111221121121212122212211121212112222122111122211211121211111111111", "positions_angstrom": [[6.353, 9.11, 9.744], [10.329, 9.98, 5.294], [3.38, 1.358, 5.997], [6.757, 5.049, 8.191], [0.787, 9.312, 9.721], [6.169, 8.656, 5.494], [4.841, 9.188, 7.676], [3.307, 9.198, 11.537], [3.161, 7.541, 11.374], [3.032, 5.545, 5.069], [8.821, 7.913, 5.37], [7.364, 7.682, 6.037], [7.902, 3.769, 6.222], [7.856, 7.058, 10.113], [2.997, 2.291, 10.09], [0.332, 0.782, 6.113], [10.494, 8.426, 7.402], [4.154, 2.092, 8.975], [10.331, 9.633, 8.492], [9.469, 2.91, 8.218], [9.133, 4.791, 10.141], [4.723, 3.605, 8.818], [4.838, 6.188, 9.65], [5.306, 0.974, 9.266], [10.488, 4.592, 6.514], [1.016, 7.548, 5.103], [10.11, 3.654, 9.546], [3.54, 8.05, 5.732], [9.413, 3.357, 6.658], [4.142, 6.283, 11.135], [10.307, 1.709, 13.483], [0.295, 0.471, 7.716], [10.442, 2.63, 10.754], [10.304, 8.426, 5.772], [5.291, 6.615, 12.259], [1.853, 0.997, 5.677], [0.394, 9.416, 11.292], [9.909, 0.18, 11.471], [3.272, 3.154, 11.441], [1.29, 2.853, 15.265], [9.764, 1.704, 11.942], [9.912, 2.078, 5.79], [6.963, 6.157, 5.734], [6.616, 4.618, 10.718], [0.897, 4.505, 8.988], [3.625, 4.202, 5.835], [1.872, 6.428, 7.235], [1.825, 9.661, 11.978], [7.648, 8.357, 9.148], [3.727, 9.59, 10.014], [5.662, 4.821, 9.337], [10.13, 8.133, 11.84], [3.558, 1.579, 7.604], [3.666, 2.724, 5.146], [4.64, 2.437, 12.03], [5.05, 9.848, 9.15], [4.28, 10.007, 12.551], [4.324, 0.111, 5.53], [2.386, 6.914, 5.751], [5.187, 4.408, 6.203], [7.48, 7.823, 7.637], [7.978, 5.63, 10.846], [4.714, 9.126, 6.075], [2.556, 3.998, 7.059], [6.519, 4.318, 13.842], [0.832, 1.399, 14.722], [4.72, 6.722, 13.802], [8.216, 2.175, 11.995], [6.7, 4.818, 6.58], [1.29, 4.928, 7.47], [2.133, 2.987, 12.522], [8.811, 9.492, 9.072], [6.415, 5.682, 21.683], [1.165, 8.436, 19.922], [6.497, 2.815, 12.643], [1.156, 5.709, 19.731], [0.666, 5.54, 13.186], [2.755, 9.723, 17.931], [9.95, 9.812, 18.001], [4.669, 8.438, 19.911], [4.667, 0.463, 19.726], [6.415, 0.432, 21.678], [9.909, 6.9, 17.318], [2.912, 5.684, 21.677], [9.918, 9.556, 20.22], [8.163, 1.719, 21.315], [2.864, 4.517, 18.178], [8.164, 6.968, 21.313], [3.105, 8.562, 16.056], [7.628, 2.061, 16.741], [6.128, 1.762, 14.266], [4.665, 1.721, 21.309], [4.664, 3.187, 19.92], [3.03, 3.306, 16.521], [4.313, 10.364, 15.711], [9.915, 8.121, 21.747], [4.79, 4.815, 16.235], [8.086, 0.391, 17.518], [6.413, 8.124, 21.734], [4.888, 6.116, 17.66], [4.664, 6.973, 21.304], [10.644, 0.577, 16.002], [6.412, 2.874, 21.744], [6.323, 10.175, 18.048], [1.161, 3.184, 19.92], [9.912, 5.679, 21.683], [8.171, 8.433, 19.922], [9.821, 8.42, 16.102], [9.91, 4.303, 20.213], [9.911, 2.872, 21.74], [6.498, 4.5, 18.116], [2.151, 0.567, 14.3], [8.296, 5.401, 17.622], [2.911, 4.304, 20.213], [4.904, 2.352, 17.067], [2.918, 8.123, 21.734], [2.035, 4.447, 13.937], [9.918, 0.431, 21.692], [4.072, 0.955, 13.97], [7.926, 4.734, 15.775], [2.912, 2.873, 21.74], [2.918, 9.556, 20.209], [8.17, 0.458, 19.735], [4.666, 5.708, 19.727], [9.053, 7.186, 14.605], [1.163, 1.72, 21.312], [2.919, 0.432, 21.676], [3.805, 2.867, 14.719], [7.939, 9.411, 16.05], [6.97, 6.922, 17.393], [6.261, 3.319, 15.828], [6.415, 4.305, 20.214], [8.161, 3.18, 19.92], [1.162, 6.97, 21.311], [10.052, 4.481, 18.114], [1.842, 5.036, 15.914], [8.162, 5.708, 19.731], [1.235, 5.804, 17.6], [3.725, 5.467, 13.851], [2.508, 1.64, 17.519], [1.16, 0.461, 19.731], [1.159, 8.391, 15.621], [6.421, 9.556, 20.209], [4.428, 0.556, 17.61], [1.142, 0.359, 17.682], [6.196, 6.983, 14.612], [2.881, 7.006, 17.452], [3.826, 7.947, 14.328], [6.559, 8.187, 16.11], [8.342, 5.858, 12.432], [7.64, 5.81, 14.253], [3.513, 4.767, 11.214], [9.973, 6.815, 12.99], [4.925, 8.066, 16.863]]}, "run_times": ["melt and quench of 2 cells with the learned potential PET-MAD, 64 runs (154 atoms): 1,950 to 4,652 s each on 4 vCPUs (AMD EPYC, Intel Xeon).", "r²SCAN relaxation, 128 runs (154 atoms): 86 to 663 s each on 16 vCPUs (AMD EPYC, Intel Xeon).", "HSE06 single point, 4 runs (154 atoms): 330 to 685 s each on 16 vCPUs (AMD EPYC, Intel Xeon)."]}